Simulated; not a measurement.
{"material": "amorphous Ga₈Te₇₁Se₂₁", "family": "selector and phase-change alloys", "design": {"base": "Te", "second": "Ga", "second_percent": 8, "third": "Se", "third_percent": 21, "fourth": null, "fourth_percent": 0}, "nominal_atomic_percent": {"Ga": 8.0, "Se": 21.0, "Te": 71.0}, "method": "One cell of this glass, which learned potentials quenched from the melt and DFT then relaxed. One cell's values scatter about the glass's. The melts were cooled under a load, which was chosen to bring six trial glasses near their measured densities. So fast a quench leaves more disorder than a real glass has, and the composition may really crystallise or unmix. VASP then calculated the cells in r²SCAN+rVV10 at one k-point, without spin. A cell counts as relaxed if no force is over 0.15 eV/Å. A learned potential proposes how the ions follow a strain or a field, and directions in which it slides are pinned. That can leave one cell's modulus a fifth too high. The moduli are Voigt's averages, an upper bound. Neighbours are counted within 0.4 Å of the sum of their covalent radii but not across four-membered rings, and their means are over the atoms. The mean bond length averages each kind of bond's median. The formation energy is from the elements' crystals and molecules, whose runs had their own cutoff and k-meshes, with no correction. The electrons' responses are plain r²SCAN's. The spectrum is of independent electrons on a finer mesh, with the empty bands raised by HSE06's shift. Tauc's line is fitted where α is 100,000 to 400,000 per cm. The index is at 1550 nm, from that spectrum alone. The index leaves out the defects' absorption, below the Tauc gap or under 0.25 eV in r²SCAN. A nearly gapless cell's index can be a fifth from the others'.", "check_against_measurements": {"summary": "Against measurements on chalcogenide films and glasses, this method's mean error, and its root-mean-square error in a change, were: density 3% low and 4% (32 cases, and 1 with no value); Young's modulus 14% low and 20% (32 cases); index 7% high and 11% (18 cases); dielectric constant κ 4% high and 24% (8 cases, and 2 with no value); Tauc gap 22% low and 29% (27 cases). Over amorphous materials of all sorts, they were 1% high and 2% for 50 bond lengths, and 1% high and 13% for 53 coordination numbers. Between like materials the Tauc gap did no better than predicting no change. There were too few cases to judge dielectric constant κ. No formation energy or thermal conductivity was compared.", "properties": {"density": {"bar": "met", "least_change_taken_as_resolved": "10%"}, "Young's modulus": {"bar": "missed, with an error in a change of 20%, against a bar of 13% and 44% for predicting no change", "least_change_taken_as_resolved": "22%"}, "refractive index": {"bar": "missed, with an error in a change of 11%, against a bar of 3.5% and 22% for predicting no change", "least_change_taken_as_resolved": "13%"}, "mean bond length": {"bar": "missed, with an error in a change of 2.7% among films, against a bar of 2% and 22% for predicting no change", "least_change_taken_as_resolved": "4%"}, "mean coordination number": {"bar": "missed, with an error in a change of 13% (15% among films), against a bar of 10% and 69% for predicting no change", "least_change_taken_as_resolved": "17%"}}, "failed": {"Tauc gap, between like materials": "an error in a change of 29%, against a bar of 9% and 24% for predicting no change"}}, "atoms_in_the_cell": {"Ga": 8, "Se": 21, "Te": 71}, "density_g_per_cm3": 5.399, "youngs_modulus_gpa": 18.877, "mean_coordination": 2.4, "mean_bond_length_angstrom": 2.686, "formation_energy_ev_per_atom": -0.019, "bulk_modulus_gpa": 15.576, "shear_modulus_gpa": 7.272, "failures": [], "structure_from_the_learned_potential": {"cubic_cell_side_angstrom": 15.021, "positions_angstrom": {"Ga": [[0.892, 4.285, 5.995], [13.394, 8.424, 2.364], [0.542, 7.38, 7.822], [8.207, 11.754, 4.604], [13.932, 6.587, 10.634], [13.495, 6.052, 5.046], [14.526, 7.769, 13.749], [1.441, 8.297, 4.459]], "Se": [[10.125, 4.651, 6.098], [0.742, 5.951, 4.153], [9.036, 9.656, 3.679], [1.448, 5.143, 8.123], [2.238, 1.75, 14.589], [3.352, 8.286, 3.031], [11.954, 6.67, 3.279], [3.317, 0.769, 5.778], [14.653, 9.737, 3.86], [0.246, 8.412, 9.937], [0.04, 5.755, 12.632], [7.022, 12.76, 2.776], [11.694, 7.353, 11.092], [13.516, 3.736, 5.864], [10.059, 13.138, 5.318], [3.486, 5.223, 0.517], [1.095, 9.532, 13.063], [13.341, 7.529, 6.889], [0.081, 7.192, 1.031], [12.166, 9.981, 0.977], [10.175, 7.373, 0.054]], "Te": [[6.155, 7.378, 0.306], [10.117, 6.692, 7.797], [0.316, 14.771, 2.014], [11.96, 13.137, 10.691], [6.263, 8.404, 6.61], [8.701, 10.475, 11.235], [1.46, 2.555, 11.084], [3.69, 1.044, 11.768], [11.26, 4.269, 11.006], [6.448, 9.877, 1.625], [13.432, 2.628, 14.448], [7.483, 7.22, 4.427], [2.602, 6.901, 11.838], [12.222, 8.912, 13.245], [6.917, 14.377, 6.683], [13.379, 13.649, 7.255], [8.113, 14.839, 11.332], [3.31, 12.13, 3.661], [12.085, 11.654, 4.787], [14.737, 0.547, 10.487], [10.765, 1.715, 14.28], [3.921, 4.772, 12.991], [5.264, 8.211, 11.63], [7.787, 0.319, 14.284], [8.374, 3.03, 6.841], [4.994, 4.438, 9.917], [3.963, 1.034, 1.375], [4.422, 2.525, 7.847], [7.495, 6.629, 8.511], [2.375, 2.725, 4.434], [4.951, 13.956, 14.937], [13.619, 4.313, 9.406], [10.514, 1.401, 8.013], [12.201, 13.945, 0.128], [10.887, 9.28, 5.479], [8.312, 5.982, 1.267], [6.081, 3.648, 2.914], [14.391, 11.4, 12.63], [2.417, 12.918, 8.115], [4.191, 10.331, 13.462], [2.528, 12.442, 0.073], [2.093, 8.914, 0.902], [1.388, 3.782, 0.804], [6.732, 11.195, 14.172], [6.705, 11.497, 6.731], [7.716, 1.495, 3.085], [12.324, 10.584, 9.694], [0.973, 13.321, 4.298], [6.38, 2.735, 14.29], [12.84, 4.431, 1.64], [10.767, 12.563, 13.259], [14.209, 1.794, 3.861], [5.207, 14.277, 4.066], [9.088, 14.157, 8.571], [1.311, 13.476, 12.677], [13.84, 11.976, 1.334], [3.027, 11.737, 10.519], [14.947, 0.782, 7.736], [10.895, 1.513, 11.463], [7.704, 3.859, 10.323], [2.323, 8.991, 6.772], [8.042, 4.522, 13.003], [6.138, 4.849, 5.418], [4.88, 9.772, 9.417], [10.198, 2.961, 2.517], [6.744, 12.41, 10.907], [9.782, 10.22, 8.665], [11.642, 5.397, 14.322], [0.332, 11.342, 7.167], [4.657, 0.173, 9.304], [11.561, 0.892, 3.806]]}}, "structure_relaxed_by_dft": {"cubic_cell_side_angstrom": 15.136, "positions_angstrom": {"Ga": [[0.924, 4.415, 6.113], [13.533, 8.457, 2.482], [0.549, 7.551, 7.94], [8.197, 11.762, 4.635], [14.062, 6.727, 10.842], [13.666, 6.147, 5.18], [14.55, 7.932, 13.935], [1.473, 8.446, 4.537]], "Se": [[10.101, 4.658, 6.098], [0.797, 6.092, 4.267], [9.147, 9.72, 3.698], [1.563, 5.366, 8.19], [2.067, 1.819, 14.794], [3.368, 8.341, 3.103], [12.1, 6.666, 3.384], [3.19, 0.784, 5.855], [14.733, 9.82, 3.987], [0.285, 8.527, 10.105], [15.112, 5.876, 12.867], [7.017, 12.791, 2.788], [11.775, 7.352, 11.227], [13.686, 3.834, 5.961], [9.986, 13.247, 5.391], [3.526, 5.352, 0.621], [0.972, 9.72, 13.275], [13.45, 7.592, 7.058], [0.101, 7.311, 1.077], [12.21, 9.947, 1.081], [10.312, 7.319, 0.197]], "Te": [[6.358, 7.242, 0.287], [10.079, 6.759, 7.758], [0.238, 14.88, 2.152], [12.077, 13.248, 10.74], [6.17, 8.389, 6.497], [8.821, 10.42, 11.24], [1.066, 2.925, 11.001], [3.432, 0.974, 11.858], [11.503, 4.268, 11.134], [6.459, 9.732, 1.61], [13.649, 2.652, 14.633], [7.554, 7.197, 4.36], [2.463, 6.925, 11.939], [12.181, 8.849, 13.355], [6.79, 14.415, 6.711], [13.537, 13.909, 6.999], [8.046, 14.92, 11.373], [3.424, 12.253, 3.543], [12.075, 11.94, 4.702], [14.673, 0.684, 10.565], [11.013, 1.704, 14.358], [3.914, 4.905, 13.239], [5.214, 8.086, 11.573], [8.026, 0.301, 14.286], [8.303, 3.104, 6.826], [4.982, 4.368, 10.047], [4.005, 0.967, 1.166], [4.31, 2.423, 7.891], [7.483, 6.757, 8.483], [2.479, 2.881, 4.605], [5.183, 14.041, 14.872], [13.956, 4.377, 9.583], [10.428, 1.375, 8.244], [12.213, 14.245, 15.075], [11.08, 9.466, 5.419], [8.467, 5.876, 1.418], [6.251, 3.403, 2.793], [14.465, 11.692, 13.431], [2.43, 13.075, 8.242], [4.165, 10.39, 13.524], [2.726, 12.645, 14.844], [2.118, 9.011, 0.99], [1.396, 3.912, 0.933], [6.746, 11.073, 14.311], [6.618, 11.505, 6.704], [7.986, 1.288, 2.982], [12.55, 10.764, 9.701], [1.069, 13.363, 4.356], [6.506, 2.643, 14.196], [13.068, 4.441, 1.842], [10.799, 12.723, 13.246], [14.47, 1.86, 3.939], [5.278, 14.34, 4.04], [9.074, 14.159, 8.567], [1.502, 14.095, 12.496], [13.972, 11.86, 1.036], [2.998, 11.722, 10.58], [15.099, 0.845, 7.83], [10.854, 1.534, 11.355], [7.7, 3.91, 10.357], [2.303, 9.223, 6.872], [8.152, 4.508, 13.016], [6.19, 4.766, 5.218], [4.997, 9.932, 9.56], [10.449, 2.755, 2.604], [6.857, 12.336, 10.932], [10.002, 10.266, 8.711], [11.813, 5.315, 14.648], [0.328, 11.518, 7.218], [4.736, 0.152, 9.442], [11.833, 0.899, 4.163]]}}, "run_times": ["melt and quench on a learned NEP in LAMMPS, and an anneal on PET-MAD-S 1.6, 6 runs (100 atoms): 960 to 1,255 s each on 4 vCPUs (AMD EPYC).", "r²SCAN+rVV10 relaxation in VASP, 6 runs (100 atoms): 1,245 to 3,052 s each on 16 vCPUs (AMD EPYC, Intel Xeon).", "a step, with no result, 4 runs: 101 to 11,157 s each on 16 vCPUs (AMD EPYC, Intel Xeon).", "r²SCAN+rVV10 elastic constants in VASP, 6 runs (100 atoms): 1,076 to 1,916 s each on 16 vCPUs (AMD EPYC, Intel Xeon).", "HSE06 levels in VASP, 4 runs (100 atoms): 207 to 280 s each on 16 vCPUs (AMD EPYC, Intel Xeon).", "r²SCAN optical spectrum in VASP, 4 runs (100 atoms): 527 to 1,243 s each on 16 vCPUs (AMD EPYC, Intel Xeon)."]}